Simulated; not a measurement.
{"subject": "a clean grain boundary", "material": "Al (fcc)", "boundary": "Σ43 (335)[1-10] symmetric tilt boundary", "method": "Plane-wave PAW DFT in our DFT code, at 0 K, without vibrations or spin–orbit coupling. The cell is a periodic bicrystal of 44 atoms, with two equivalent boundaries about 14 Å apart. r²SCAN relaxed its atoms (to 0.01 eV/Å, from a shaken start in place of the program's test for saddles) and its third vector, with the other two held at r²SCAN's bulk lattice. The boundary's energy is the bicrystal's excess over the perfect crystal, on the same k-points in the plane. The work of separation is the energy to part one boundary into two faces in the same repeat, so it has no plastic work and no larger reconstruction. The faces are as the cut leaves them, and may keep part of the boundary. r²SCAN relaxed the faces on a coarser mesh, and their energy is on the bicrystal's. The values in PBEsol and RPBE are single points on r²SCAN's structures, scaled evenly to each method's own bulk volume. The bicrystal's mesh has 128 k-points, a Gaussian smearing of 0.15 eV is extrapolated to none, and the smooth cutoff's middle is 450 eV in r²SCAN, 450 eV in PBEsol and 450 eV in RPBE. The search for lower electronic states was on for these energies.", "search": "Potentials only proposed the structures. 11,054 trials, many with annealing, varied the grains' slide and the boundary's number of atoms, in repeats of up to 2 coincidence cells. Most ran on the learned potential NEP89, and the learned potential PET-MAD ranked the best. The first two searches, which were independent, ended on the same energy. r²SCAN relaxed 6 candidates, and this is the lowest that ended soundly, or the simplest within 0.003 J/m² plus 0.7% of it. The cut is the weakest that the potential found among 19 flat and wavy ones, with the two weakest compared in r²SCAN.", "lab_check": "This sort missed its lab check, of clean boundaries in metals. The median of three of our higher-energy boundaries stood for a polycrystal. The energies were measured hot, and ours are at 0 K. Works of separation are unchecked.", "our_tests": "These are of samples from all our crystals. Of 62 boundaries searched again, about three times as long and from other seeds, 4 fell by 3 to 5% in energy and no other by over 1%. In 30, grains 1.7 times as thick changed the energy by 1.3% on average (at most 6.5%), and the excess volume by 0.03 Å (10% of its mean). Relaxing 13 again, with no symmetry and the program's own tolerances and test for saddles, left 12 within 0.5%, while one grain of the other transformed. On six, VASP's r²SCAN was within 3% of our DFT code's in the work of separation, and in the energy within 4%, or 0.003 J/m² for a twin of 0.02.", "geometry": {"relation": "The upper grain is the lower one turned by 180° about the boundary's normal.", "disorientation_deg": 60.8, "lower_grain's_directions": {"x": "[1-10]", "y": "[55-6]"}, "r²SCAN_lattice_constants_A": [3.995, 3.995, 3.995], "in_series": ["symmetric tilt about [1-10], at 80.6° (the tilt angle, which is 0° on (001))"]}, "boundary_energy_J_m2": {"r²SCAN": 0.563, "PBEsol": 0.465, "RPBE": 0.417}, "work_of_separation_J_m2": {"r²SCAN": 1.56, "PBEsol": 1.72, "RPBE": 1.28}, "agreement": "The methods agree on the sign of the boundary's energy, and span 26% of r²SCAN's value. The methods agree on the sign of the work of separation, and span 28% of r²SCAN's value.", "r²SCAN_plain_faces": {"about": "r²SCAN relaxed the perfect crystal's slab, 14 Å thick or more and in its smallest repeat, at the flat cut on this plane that the potential found weakest. Where the grains' planes differ, it's the mean of their two slabs. The work to those faces is the work of that cleaving less the boundary's energy.", "work_of_cleaving_the_perfect_crystal_J_m2": 2.1, "work_of_separation_to_those_faces_J_m2": 1.54}, "r²SCAN_form": {"about": "A bond joins atoms within 3.41 Å. An atom is disturbed if its nearest shells, of twelve or more atoms, lie, as a root mean square, over a tenth of the shortest bond from their places in either grain. A hole's radius is the distance from its middle to the nearest nucleus. Counts are for one boundary.", "excess_volume_A3_per_A2": 0.28, "repeat_in_coincidence_cells": 1, "repeat's_area_A2": 26.2, "the_boundary's_plane_is": "no mirror or glide plane", "disturbed_atoms_per_nm2": 38.2, "net_bonds_missing_per_nm2": 11.5, "bonds_cut_in_separation_per_nm2": 38.2, "shortest_distances_A": {"bicrystal": {"Al–Al": 2.67}, "bulk": {"Al–Al": 2.82}}, "roomiest_hole's_radius_A": {"bicrystal": 2.19, "bulk": 2.0}}, "r²SCAN_sites": {"about": "The 12 most disturbed of the boundary's unlike sites, and then the bulk's.", "columns": ["element", "height_over_the_boundary_A", "in_each_repeat", "bonds", "shortest_bond_A", "mean_bond_A", "voronoi_volume_A3"], "rows": [["Al", 0.53, 1, 11, 2.67, 2.81, 16.0], ["Al", 0.2, 1, 12, 2.78, 2.92, 17.7], ["Al", -1.98, 1, 12, 2.67, 2.84, 16.2], ["Al", -0.73, 1, 11, 2.74, 2.84, 17.0], ["Al", 1.45, 1, 11, 2.74, 2.78, 15.7], ["Al", -2.53, 1, 11, 2.76, 2.81, 16.6], ["Al", -1.26, 1, 11, 2.77, 2.84, 17.0], ["Al", 1.88, 1, 11, 2.77, 2.86, 17.5], ["Al", 2.8, 1, 11, 2.68, 2.77, 15.5], ["Al", 3.03, 1, 13, 2.76, 2.94, 17.1], ["Al", 5.13, 1, 12, 2.74, 2.82, 15.7], ["Al", 3.83, 1, 12, 2.77, 2.83, 15.9], ["Al", "bulk", null, 12, 2.82, 2.82, 15.9]]}, "r²SCAN_other_forms": [{"repeat_in_coincidence_cells": 1, "boundary_energy_J_m2": 0.578, "excess_volume_A3_per_A2": 0.34}], "r²SCAN_structure": {"about": "The relaxed bicrystal, in Cartesian Å. One boundary lies at z = 13.68, and the other at about 0.", "cell": [[2.825, 0.0, 0.0], [-1.412, 9.261, 0.0], [0.0, 0.0, 27.357]], "atoms": ["Al 0.00 6.41 0.20", "Al 1.41 8.81 0.53", "Al 1.41 4.37 1.45", "Al 0.00 2.02 1.88", "Al 0.00 9.00 2.80", "Al 1.41 6.63 3.03", "Al 0.00 4.28 3.83", "Al 1.41 1.94 4.42", "Al 1.41 8.81 5.13", "Al 0.00 6.45 5.59", "Al 1.41 4.09 6.26", "Al 0.00 1.73 6.86", "Al 0.00 8.60 7.52", "Al 1.41 6.24 8.07", "Al 0.00 3.88 8.71", "Al 1.41 1.51 9.29", "Al 1.41 8.40 9.95", "Al 0.00 6.03 10.51", "Al 1.41 3.68 11.15", "Al 0.00 1.36 11.70", "Al 0.00 8.15 12.41", "Al 1.41 5.78 12.95", "Al 1.41 2.85 13.88", "Al 0.00 0.46 14.21", "Al 0.00 4.89 15.13", "Al 1.41 7.24 15.56", "Al 1.41 0.26 16.47", "Al 0.00 2.63 16.71", "Al 1.41 4.98 17.51", "Al 0.00 7.33 18.10", "Al 0.00 0.45 18.81", "Al 1.41 2.81 19.27", "Al 0.00 5.17 19.94", "Al 1.41 7.54 20.54", "Al 1.41 0.66 21.20", "Al 0.00 3.02 21.74", "Al 1.41 5.38 22.39", "Al 0.00 7.76 22.96", "Al 0.00 0.86 23.63", "Al 1.41 3.23 24.19", "Al 0.00 5.58 24.83", "Al 1.41 7.90 25.38", "Al 1.41 1.11 26.09", "Al 0.00 3.49 26.63"]}, "run_times": ["search for the boundary's low forms, on the learned potential NEP89 (in LAMMPS) and the learned potential PET-MAD, 4 runs: 737 to 1,063 s each on 16 vCPUs (AMD EPYC).", "r²SCAN relaxation of the bulk, in our DFT code (1 atoms): 8 s on 16 vCPUs (AMD EPYC).", "r²SCAN relaxation of one form of the boundary, with single points of it and of the perfect crystal, in our DFT code, 6 runs (44 to 48 atoms): 92 to 478 s each on 16 vCPUs (AMD EPYC, AMD EPYC 9755, Intel Xeon).", "r²SCAN single points of the bicrystal and the perfect crystal, in our DFT code, 2 runs (25 to 44 atoms): 155 to 320 s each on 16 vCPUs (AMD EPYC, Intel Xeon 6975P-C).", "search for the weakest cut, on the learned potential PET-MAD (44 atoms): 52 s on 16 vCPUs (AMD EPYC).", "r²SCAN relaxation and single point of the cleaved cell, in our DFT code, 2 runs (44 atoms): 92 to 162 s each on 16 vCPUs (AMD EPYC, AMD EPYC 9755).", "PBEsol relaxation of the bulk, in our DFT code (1 atoms): 8 s on 16 vCPUs (AMD EPYC).", "PBEsol single points of the bicrystal and the perfect crystal, in our DFT code (44 atoms): 99 s on 16 vCPUs (AMD EPYC 9755).", "PBEsol single point of the cleaved cell, in our DFT code (44 atoms): 109 s on 16 vCPUs (AMD EPYC 9755).", "RPBE relaxation of the bulk, in our DFT code (1 atoms): 9 s on 16 vCPUs (AMD EPYC).", "RPBE single points of the bicrystal and the perfect crystal, in our DFT code (44 atoms): 84 s on 16 vCPUs (AMD EPYC).", "RPBE single point of the cleaved cell, in our DFT code (44 atoms): 127 s on 16 vCPUs (Intel Xeon Platinum 8488C).", "search for the perfect crystal's weakest flat cut, on the learned potential PET-MAD (23 atoms): 17 s on 8 vCPUs (AMD EPYC).", "r²SCAN relaxation and single point of the cleaved cell, in our DFT code (23 atoms): 275 s on 8 vCPUs (Intel Xeon)."]}